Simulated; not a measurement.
{"formula": "ZrNiAl3", "space_group": "P2_1/m", "property": "plasma frequency and Fermi velocity", "method": {"name": "r²SCAN", "program": "The DFT code and BoltzTraP2 26.3.1", "known_error": "In our tests on 28 metals, its plasma frequencies missed the measured ones by 13% in the median and were mostly too high, most of all in the magnets Fe and FeSn, at 1.7 and 2.6 times the measured."}, "notes": ["BoltzTraP2 interpolated the bands from 950 irreducible k-points. The sums over the Fermi surface are at 300 K, without spin–orbit coupling. The plasma frequency is Drude's, unscreened. All electrons are taken to have one mean free path λ, which isn't calculated. Correlations that make electrons heavier are left out."], "structure": {"cell": {"a": 6.456, "b": 3.928, "c": 6.435, "beta": 104.36}, "sites": [["Zr", "2e", 0.1726, 0.25, 0.1916], ["Ni", "2e", 0.7411, 0.25, 0.4486], ["Al", "2e", 0.0905, 0.25, 0.6688], ["Al", "2e", 0.4846, 0.25, 0.648], ["Al", "2e", 0.6568, 0.25, 0.0768]], "relaxed_in": "r²SCAN", "starting_structure": "a calculated one from the Alexandria database"}, "values": {"plasma_frequency_eV": 3.66, "rms_fermi_velocity_1e5_m_per_s": 4.32, "resistivity_times_mean_free_path_1e-16_ohm_m2": 16.6, "lowest_plasma_frequency_eV": 2.57, "highest_plasma_frequency_eV": 4.95, "resistivity_times_mean_free_path_along_best_axis_1e-16_ohm_m2": 9.05, "resistivity_times_mean_free_path_along_worst_axis_1e-16_ohm_m2": 33.2}, "ground_state": {"method": "r²SCAN", "program": "dft", "energy_above_hull_meV_per_atom": 66, "magnetic_order": "none"}, "notes_on_the_results": {"notes": ["The plasma frequency is 4.95 eV along b, 3.00 at 8° from [10−1] and 2.57 at 7° from [101], with a root mean square of 3.66. On their own k-mesh, these sums have 0.43 states per eV and atom at the Fermi level.", "The resistivity times λ is 9.05 × 10⁻¹⁶ Ω m² along b, 25.0 at 3° from [10−1] and 33.2 at 3° from [101], with a harmonic mean of 16.6.", "The remaining notes are on the crystal's structure and ground state.", "Another structure of this formula, one from Alexandria in space group Pnma, lies 22 meV per atom below the crystal."]}, "run_times": {"this_property": ["r²SCAN single point with band energies, 5 runs (10 atoms, 288 k-points): from 10 s (bands at 134 k-points) to 28 s (bands at 950 k-points) on 16 vCPUs, summing to 85 s.", "BoltzTraP2, band interpolation and Boltzmann transport, 3 runs (10 atoms, 6 bands): from 3 s (134 irreducible k-points) to 6 s (950 irreducible k-points) on 4 vCPUs (AMD EPYC), summing to 13 s.", "Together these used 24 vCPU-minutes."]}}